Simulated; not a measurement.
{"material": "amorphous SiO₂/largely crystalline HfO₂ with an oxide layer of 50% Nd and 50% Sc", "family": "dipole layers between amorphous silica and largely crystalline hafnia", "design": {"dopant": "Sc", "codopant": "Nd", "share": 50}, "added_cations_1e14_per_cm2": {"Nd": 3.63, "Sc": 3.63}, "method": "Learned potentials made this structure. NEP89 quenched the two films, and PET-MAD relaxed them, and then, with every mass set to 25 u, melted the middle of the stack at 5000 K, held it at 3200 K for 4.5 ps, cooled it to 1400 K in 9 ps and then to 100 K, and relaxed it. r²SCAN in our DFT code at 500 eV (PAW, Γ point, dipole correction) then relaxed it for up to 12 steps, towards 0.12 eV/Å. Atoms tagged 0 stayed where the potentials put them, and those tagged 2 moved as one body. The undoped stacks' and crystalline oxides' values were calculated beforehand in our DFT code, with the same PAW files. A threshold shift is the vacuum step of a blank, which is the same stack with a layer of HfO₂, less this stack's. The learned potential is poor for open 4f shells, so it melted La in place of Nd, and only the DFT relaxation tells the two apart. There Nd is trivalent, with its 4f electrons held in the core, so their levels are left out of the gap.", "check_against_measurements": "This method missed its check: for six elements, differences between mean shifts were 0.32 V off, where 0.25 was allowed and predicting no change gives 0.44. That supports a large change's direction, and not its size. The other quantities are unchecked. No measured shift was compared for Nd. Measured with Sc alone, in other stacks: −0.05 V for a whole film of its oxide, with fixed charge taken out (Adachi et al., ECS Transactions 11(4), 157, 2007).", "limits": "There is no silicon channel, gate metal or fixed charge, and the layer was put at the interface by hand. The potentials have no explicit long-range electrostatics. PET-MAD's energies favour large dipoles more than r²SCAN's do, so it probably exaggerates differences between layers. The slab's free faces can set its gap. The melt's height is fixed by an assumed volume for each oxide, which the added thickness mostly repeats.", "note": "This is one small glass. Its step scatters from glass to glass by 0.6 to 1.2 V, depending on the layer, so only the mean of many is a prediction. A state's shares are as our DFT code divides it among the atoms, and another division would give other shares.", "caution": "Some of these results are doubtful; see the notes after them.", "zero_of_the_shifts": "The blank only adds HfO₂ to HfO₂, which should shift nothing, yet its vacuum step lies 0.26 ± 0.05 V from that of the stack with no layer, for an unknown cause. So the zero of these shifts is unsure by about that much, and those from the blank were mostly more negative than the measured ones.", "threshold_shift_of_all_cells_V": {"mean": -0.433, "standard_error": 0.063, "cells": 128, "mean_from_the_stack_with_no_layer": -0.168}, "r2SCAN": {"vacuum_step_hafnia_less_silica_eV": -2.479, "slab_gap_eV": 3.405, "highest_filled_state_shares": {"Si": 0.05, "O": 0.93, "Hf": 0.0, "Sc": 0.01, "Nd": 0.0}, "lowest_empty_state_shares": {"Si": 0.0, "O": 0.4, "Hf": 0.58, "Sc": 0.01, "Nd": 0.0}, "threshold_shift_V": 0.999, "largest_force_left_eV_per_angstrom": 0.158, "dopants": {"Nd": {"effective_coordination_number": 5.7, "oxygen_bond_angstrom": 2.37, "share_of_its_oxygens_on_Si": 0.5, "share_of_its_oxygens_on_Hf": 0.55}, "Sc": {"effective_coordination_number": 5.02, "oxygen_bond_angstrom": 2.062, "share_of_its_oxygens_on_Si": 0.38, "share_of_its_oxygens_on_Hf": 0.62}}, "Si_O_Si_bridges": 42, "oxygens_on_one_Si": 12, "O_O_bonds": 0}, "structure_from_the_learned_potentials": {"cell_angstrom": [10.5, 10.5, 29.0], "elements": "Si O Si O O O O O O Si O O Si O O O Si O O O Si O O O Si O O O O O Si O Si Si Si Si Si Si O O O O O Si Si O O O Si O O Si O Si Si O O Si O Si O O O O Si O O O O O Si O O Hf O O O O O O O O Hf Hf O Hf O O Hf O O O O O O O O O Hf Hf Hf Hf Hf Hf Hf O Hf O O O O O Hf Hf Hf Hf O O O Hf O O O Hf O O O Hf O O O O O Hf Hf O O O O Hf O Hf O O O Sc O Nd O Sc Nd O Nd Sc O O O O O Sc O Nd O O", "tags": "00101001100001000111111100000101000011100011011011010110011001000110111021122122111211212121211222121211122111121121221122221122221212211212122111111111111111111111", "positions_angstrom": [[4.132, 8.754, 5.88], [2.688, 8.373, 5.178], [10.232, 9.396, 13.409], [7.721, 10.191, 6.241], [8.925, 8.914, 12.453], [3.812, 10.216, 6.488], [1.936, 1.716, 5.998], [3.347, 0.116, 13.419], [4.393, 8.659, 12.127], [5.612, 3.394, 6.592], [0.353, 2.418, 8.088], [10.269, 0.332, 6.594], [8.254, 7.881, 8.415], [9.333, 2.93, 10.258], [8.756, 3.938, 7.85], [3.432, 5.638, 8.298], [9.342, 2.672, 8.681], [1.022, 9.728, 12.462], [3.001, 9.966, 18.014], [6.323, 2.193, 10.664], [3.555, 7.465, 11.473], [6.126, 4.714, 10.593], [7.293, 2.26, 13.23], [1.33, 6.264, 9.834], [0.407, 1.832, 6.55], [3.043, 1.366, 8.267], [9.001, 9.326, 8.398], [4.945, 4.82, 6.168], [0.233, 7.231, 5.499], [9.925, 6.686, 11.706], [9.237, 6.753, 5.938], [3.439, 7.798, 9.888], [8.638, 3.799, 6.223], [2.546, 6.866, 8.923], [3.883, 5.871, 6.743], [1.753, 7.31, 6.025], [0.971, 6.193, 11.43], [6.043, 1.969, 12.246], [3.999, 3.0, 10.07], [9.83, 2.774, 5.722], [2.514, 5.866, 5.848], [5.71, 3.415, 8.196], [0.801, 2.02, 15.925], [10.064, 1.898, 14.853], [7.04, 8.724, 6.022], [7.115, 6.89, 12.019], [9.866, 0.394, 14.071], [8.46, 1.379, 8.203], [5.55, 3.37, 9.822], [2.905, 0.538, 10.852], [4.424, 7.41, 6.768], [8.553, 7.528, 11.556], [5.634, 8.903, 5.218], [5.982, 5.659, 11.926], [2.153, 0.417, 12.293], [9.16, 6.843, 7.561], [8.917, 5.226, 5.51], [2.836, 1.884, 9.812], [8.197, 7.599, 9.979], [3.354, 1.25, 6.699], [6.888, 8.104, 7.543], [5.911, 0.3, 12.433], [7.098, 3.296, 5.926], [4.581, 2.198, 6.187], [8.854, 0.055, 7.353], [10.016, 3.105, 13.792], [5.425, 9.402, 14.468], [1.863, 7.658, 7.645], [4.458, 6.181, 11.763], [4.706, 2.584, 12.891], [4.743, 9.875, 13.063], [8.114, 7.74, 5.275], [9.187, 1.502, 23.768], [9.192, 3.254, 19.703], [7.949, 5.065, 20.137], [6.378, 1.5, 23.818], [9.188, 5.005, 23.766], [8.062, 8.418, 20.126], [1.448, 3.251, 22.006], [3.944, 8.501, 23.769], [7.804, 3.194, 18.167], [3.085, 5.044, 20.212], [4.068, 6.885, 19.785], [10.482, 10.249, 23.395], [5.325, 8.575, 20.042], [4.357, 5.816, 16.815], [3.938, 1.507, 23.764], [5.562, 9.986, 18.053], [7.816, 1.502, 22.295], [10.468, 1.781, 19.145], [3.979, 6.75, 21.809], [2.877, 6.776, 18.103], [9.194, 8.503, 23.768], [8.207, 6.778, 18.075], [0.086, 8.496, 19.896], [3.935, 5.005, 23.77], [6.377, 5.0, 23.819], [3.973, 3.258, 21.809], [9.188, 7.28, 16.031], [5.232, 6.752, 23.395], [6.826, 1.357, 18.102], [2.567, 5.003, 22.293], [3.778, 3.205, 19.59], [9.454, 6.734, 19.663], [6.845, 8.424, 18.512], [6.698, 3.252, 22.005], [10.485, 6.752, 23.39], [6.047, 1.144, 16.262], [3.228, 1.128, 16.142], [8.111, 10.264, 18.223], [8.097, 1.465, 20.166], [9.224, 3.25, 21.811], [1.519, 8.484, 18.474], [1.744, 1.241, 17.577], [7.815, 5.002, 22.294], [4.226, 10.291, 19.695], [9.227, 10.25, 21.811], [1.129, 5.002, 23.816], [7.375, 8.408, 16.31], [9.562, 10.425, 19.592], [1.128, 1.501, 23.822], [6.384, 8.503, 23.82], [6.702, 10.251, 22.003], [5.228, 3.252, 23.393], [3.023, 4.764, 15.823], [2.827, 1.349, 20.127], [6.703, 6.753, 22.008], [5.235, 10.25, 23.393], [1.452, 10.252, 22.006], [3.978, 10.248, 21.812], [2.779, 8.491, 20.148], [9.228, 6.753, 21.808], [10.389, 4.913, 19.323], [2.571, 8.503, 22.295], [2.564, 1.502, 22.296], [4.975, 4.274, 18.345], [5.266, 1.632, 19.375], [1.454, 6.754, 22.001], [8.678, 1.967, 15.702], [10.478, 3.25, 23.395], [0.452, 10.135, 17.96], [7.82, 8.502, 22.296], [1.135, 8.5, 23.818], [5.626, 6.696, 18.498], [8.109, 6.663, 14.509], [6.273, 7.275, 14.954], [4.533, 7.597, 16.013], [7.974, 4.258, 14.581], [9.651, 5.31, 16.075], [4.507, 10.116, 16.328], [3.099, 2.8, 14.368], [1.109, 4.764, 12.093], [7.443, 0.328, 14.594], [6.909, 5.049, 18.23], [6.09, 5.1, 13.428], [2.078, 7.224, 12.094], [2.354, 3.056, 18.178], [1.494, 2.546, 10.281], [1.548, 1.79, 12.865], [0.254, 3.049, 11.662], [6.278, 5.445, 16.216], [1.062, 4.926, 17.215], [10.296, 8.43, 14.708], [0.24, 7.198, 17.616]]}, "structure_after_r2SCAN": {"cell_angstrom": [10.5, 10.5, 29.0], "elements": "Si O Si O O O O O O Si O O Si O O O Si O O O Si O O O Si O O O O O Si O Si Si Si Si Si Si O O O O O Si Si O O O Si O O Si O Si Si O O Si O Si O O O O Si O O O O O Si O O Hf O O O O O O O O Hf Hf O Hf O O Hf O O O O O O O O O Hf Hf Hf Hf Hf Hf Hf O Hf O O O O O Hf Hf Hf Hf O O O Hf O O O Hf O O O Hf O O O O O Hf Hf O O O O Hf O Hf O O O Sc O Nd O Sc Nd O Nd Sc O O O O O Sc O Nd O O", "tags": "00101001100001000111111100000101000011100011011011010110011001000110111021122122111211212121211222121211122111121121221122221122221212211212122111111111111111111111", "positions_angstrom": [[4.132, 8.754, 5.88], [2.688, 8.373, 5.178], [10.422, 9.146, 13.305], [7.721, 10.191, 6.241], [8.941, 8.833, 12.495], [3.812, 10.216, 6.488], [1.936, 1.716, 5.998], [3.432, -0.059, 13.267], [4.494, 8.403, 12.122], [5.612, 3.394, 6.592], [0.353, 2.418, 8.088], [10.269, 0.332, 6.594], [8.254, 7.881, 8.415], [9.326, 2.907, 10.26], [8.756, 3.938, 7.85], [3.432, 5.638, 8.298], [9.342, 2.672, 8.681], [1.104, 9.532, 12.251], [3.33, 9.722, 17.57], [6.414, 2.086, 10.521], [3.591, 7.266, 11.465], [6.278, 4.646, 10.448], [7.508, 1.94, 12.999], [1.35, 6.202, 9.819], [0.407, 1.832, 6.55], [3.043, 1.366, 8.267], [9.001, 9.326, 8.398], [4.945, 4.82, 6.168], [0.233, 7.231, 5.499], [9.966, 6.716, 11.594], [9.237, 6.753, 5.938], [3.431, 7.755, 9.924], [8.638, 3.799, 6.223], [2.546, 6.866, 8.923], [3.883, 5.871, 6.743], [1.753, 7.31, 6.025], [0.969, 6.088, 11.4], [6.189, 1.741, 12.083], [4.063, 2.951, 10.116], [9.83, 2.774, 5.722], [2.514, 5.866, 5.848], [5.71, 3.415, 8.196], [0.93, 1.87, 15.863], [10.192, 1.581, 14.853], [7.04, 8.724, 6.022], [7.067, 6.908, 12.028], [10.083, 0.053, 14.12], [8.46, 1.379, 8.203], [5.604, 3.294, 9.783], [2.992, 0.442, 10.74], [4.424, 7.41, 6.768], [8.56, 7.479, 11.532], [5.634, 8.903, 5.218], [6.054, 5.532, 11.773], [2.222, 0.234, 12.146], [9.16, 6.843, 7.561], [8.917, 5.226, 5.51], [2.896, 1.85, 9.803], [8.142, 7.582, 9.979], [3.354, 1.25, 6.699], [6.888, 8.104, 7.543], [6.0, 0.072, 12.172], [7.098, 3.296, 5.926], [4.581, 2.198, 6.187], [8.854, 0.055, 7.353], [10.082, 2.724, 13.732], [5.563, 9.344, 14.318], [1.863, 7.658, 7.645], [4.504, 5.96, 11.641], [4.916, 2.377, 12.801], [4.843, 9.71, 12.911], [8.114, 7.74, 5.275], [9.556, 1.219, 23.283], [9.529, 2.976, 19.248], [8.307, 4.808, 19.694], [6.747, 1.217, 23.333], [9.557, 4.721, 23.28], [8.444, 8.206, 19.634], [1.817, 2.968, 21.521], [4.312, 8.218, 23.284], [8.113, 2.96, 17.789], [3.423, 4.803, 19.762], [4.42, 6.592, 19.261], [10.851, 9.966, 22.909], [5.699, 8.294, 19.544], [4.667, 5.483, 16.281], [4.307, 1.224, 23.279], [5.919, 9.734, 17.541], [8.184, 1.219, 21.81], [10.805, 1.472, 18.799], [4.348, 6.467, 21.324], [3.228, 6.508, 17.572], [9.563, 8.22, 23.283], [8.515, 6.523, 17.653], [0.476, 8.168, 19.483], [4.304, 4.722, 23.284], [6.746, 4.717, 23.334], [4.342, 2.975, 21.324], [9.457, 6.851, 15.648], [5.601, 6.468, 22.91], [7.242, 1.117, 17.568], [2.936, 4.719, 21.808], [4.132, 2.961, 19.142], [9.821, 6.44, 19.189], [7.185, 8.177, 17.995], [7.067, 2.968, 21.52], [10.854, 6.468, 22.905], [6.245, 1.067, 15.842], [3.409, 1.161, 15.92], [8.453, 9.96, 17.704], [8.43, 1.156, 19.69], [9.593, 2.967, 21.326], [1.854, 8.192, 18.02], [2.022, 1.035, 17.447], [8.184, 4.719, 21.809], [4.619, 10.016, 19.202], [9.596, 9.967, 21.326], [1.497, 4.719, 23.331], [7.691, 8.034, 15.775], [9.844, 10.061, 19.142], [1.497, 1.217, 23.337], [6.753, 8.22, 23.335], [7.07, 9.967, 21.517], [5.596, 2.969, 22.907], [3.233, 4.409, 15.455], [3.141, 1.04, 19.597], [7.072, 6.47, 21.523], [5.604, 9.967, 22.908], [1.82, 9.969, 21.521], [4.347, 9.965, 21.326], [3.149, 8.188, 19.659], [9.597, 6.47, 21.323], [10.739, 4.612, 18.92], [2.939, 8.22, 21.81], [2.933, 1.219, 21.81], [5.32, 4.061, 17.993], [5.603, 1.362, 18.854], [1.823, 6.47, 21.515], [8.766, 1.544, 15.646], [10.847, 2.967, 22.91], [0.773, 9.844, 17.593], [8.188, 8.219, 21.811], [1.503, 8.217, 23.332], [5.916, 6.497, 17.891], [8.538, 6.178, 14.061], [6.636, 6.838, 14.352], [4.813, 6.931, 15.08], [8.143, 3.882, 14.36], [9.836, 4.863, 15.862], [4.725, 10.231, 15.97], [3.168, 2.562, 14.111], [0.952, 4.662, 12.081], [7.639, 0.01, 14.241], [7.229, 4.801, 17.798], [6.313, 4.893, 13.209], [2.144, 6.996, 12.131], [2.594, 2.921, 17.904], [1.554, 2.505, 10.272], [1.584, 1.566, 12.748], [0.26, 2.885, 11.63], [6.647, 5.023, 15.844], [1.365, 4.638, 16.838], [10.642, 8.043, 14.442], [0.544, 6.867, 17.238]]}, "notes_on_the_results": {"known_limit": "Where our DFT code holds a lanthanide's 4f shell in the core, it uses pslibrary's PAW files with an added f projector. That projector was set by agreement with VASP, so a repeat in VASP isn't wholly independent. "}, "run_times": ["melt and quench of 2 cells with the learned potential PET-MAD, 64 runs (164 atoms): 2,202 to 6,378 s each on 4 vCPUs (AMD EPYC, Intel Xeon).", "r²SCAN relaxation in our DFT code, 128 runs (164 atoms): 132 to 704 s each on 16 vCPUs (AMD EPYC, Intel Xeon).", "HSE06 single point in our DFT code, 4 runs (164 atoms): 435 to 778 s each on 16 vCPUs (AMD EPYC)."]}